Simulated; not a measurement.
{"formula": "Cu2CdSiTe4", "space_group": "I-42m", "property": "Seebeck coefficient against doping and temperature", "of": {"carriers": "holes"}, "method": {"name": "Boltzmann equation at a constant relaxation time, on HSE06's bands with spin–orbit coupling, as our own script fitted them to its levels and r²SCAN's", "program": "The DFT code and BoltzTraP2 26.3.1", "known_error": "In our tests on 16 doped crystals with gaps under 1 eV in r²SCAN, it missed 66 measured coefficients by 20 μV/K in the median, and nine in ten by under 70."}, "notes": ["BoltzTraP2 interpolated the bands from 182 k-points that symmetry leaves distinct, and misses further points near the edges by about 1 meV.", "Each mass is that of one parabolic band with as many holes and the same conductivity or Seebeck coefficient.", "The values without an axis are for grains of all orientations side by side.", "While one sign of carrier conducts, the coefficient depends on how the relaxation time changes with energy, and not on its length. The second set of values has scattering in proportion to the density of states, which in doped crystals missed measurements by more, nearly always falling short, and sometimes had the wrong sign.", "Doping only moves the Fermi level in the static crystal's bands, which is crude at 10²¹ per cm³. Phonon drag and polarons are left out, and whether the crystal can be so doped or so heated isn't calculated.", "The remaining notes are on the crystal's structure and ground state.", "r²SCAN+rVV10 puts Cu's and Ag's filled d levels too high, so such a compound's gap is typically 0.6 to 1.1 eV too narrow, and can close.", "With spin–orbit coupling a gap in r²SCAN+rVV10 is usually too narrow, so it needn't be nearer the real one than the gap without."], "caution": "Some of these results are doubtful; see the notes after them.", "structure": {"cell": {"a": 6.117, "c": 11.784}, "sites": [["Cu", "4d", 0, 0.5, 0.25], ["Cd", "2a", 0, 0, 0], ["Si", "2b", 0, 0, 0.5], ["Te", "8i", 0.2299, 0.2299, 0.3651]], "relaxed_in": "r²SCAN+rVV10", "starting_structure": "a calculated one from the Materials Project"}, "values": {"net_doping_per_cm3": [1e+18, 1e+19, 1e+20, 1e+21], "seebeck_coefficient_microvolt_per_K": {"300 K": [435, 241, 89, 30], "600 K": [534, 338, 162, 62], "900 K": [592, 403, 218, 92]}, "seebeck_coefficient_with_scattering_by_density_of_states_microvolt_per_K": {"300 K": [381, 190, 47, 6], "600 K": [469, 274, 101, 12], "900 K": [513, 328, 145, 22]}, "seebeck_coefficient_by_axis_microvolt_per_K": {"a": {"300 K": [435, 242, 90, 31], "600 K": [534, 338, 163, 64], "900 K": [593, 404, 220, 95]}, "c": {"300 K": [434, 241, 88, 29], "600 K": [532, 336, 160, 58], "900 K": [591, 400, 215, 85]}}, "conductivity_over_relaxation_time_1e18_per_ohm_m_s": {"300 K": [0.069, 0.69, 6.2, 46], "600 K": [0.062, 0.62, 5.8, 45], "900 K": [0.057, 0.57, 5.4, 43]}, "conductivity_over_relaxation_time_by_axis_1e18_per_ohm_m_s": {"a": {"300 K": [0.066, 0.66, 5.9, 45], "600 K": [0.06, 0.6, 5.6, 44], "900 K": [0.056, 0.55, 5.3, 43]}, "c": {"300 K": [0.074, 0.74, 6.6, 47], "600 K": [0.067, 0.66, 6.2, 46], "900 K": [0.061, 0.6, 5.7, 44]}}, "undoped_seebeck_coefficient_microvolt_per_K": {"600 K": -280, "900 K": -193}, "undoped_seebeck_coefficient_with_scattering_by_density_of_states_microvolt_per_K": {"600 K": -523, "900 K": -364}, "undoped_seebeck_coefficient_by_axis_microvolt_per_K": {"a": {"600 K": -344, "900 K": -243}, "c": {"600 K": -133, "900 K": -76}}, "undoped_conductivity_over_relaxation_time_1e18_per_ohm_m_s": {"600 K": 0.00012, "900 K": 0.0078}, "undoped_conductivity_over_relaxation_time_by_axis_1e18_per_ohm_m_s": {"a": {"600 K": 0.00013, "900 K": 0.0082}, "c": {"600 K": 0.00011, "900 K": 0.007}}, "undoped_carriers_of_each_sign_per_cm3": {"600 K": 710000000000000.0, "900 K": 5e+16}, "fermi_level_below_the_valence_band_top_eV": {"300 K": [-0.07, 0.0, 0.11, 0.41], "600 K": [-0.19, -0.07, 0.09, 0.39], "900 K": [-0.34, -0.16, 0.04, 0.37]}, "conductivity_mass_in_electron_masses": {"300 K": [0.41, 0.41, 0.46, 0.62], "600 K": [0.45, 0.45, 0.49, 0.63], "900 K": [0.5, 0.5, 0.52, 0.66]}, "seebeck_mass_in_electron_masses": {"300 K": [0.63, 0.63, 0.68, 1.0], "600 K": [0.68, 0.69, 0.73, 1.1], "900 K": [0.76, 0.76, 0.8, 1.1]}, "highest_power_factor_over_relaxation_time_1e10_W_per_m_K2_s": {"300 K": 5.1, "600 K": 17, "900 K": 36}, "doping_at_that_power_factor_per_cm3": {"300 K": 5e+19, "600 K": 1e+21, "900 K": 1e+21}, "seebeck_coefficient_at_that_power_factor_microvolt_per_K": {"300 K": 130, "600 K": 62, "900 K": 92}, "with_a_coefficient_of_at_least_100_microvolt_per_K": {"highest_power_factor_over_relaxation_time_1e10_W_per_m_K2_s": {"600 K": 17, "900 K": 36}, "doping_at_that_power_factor_per_cm3": {"600 K": 3e+20, "900 K": 8e+20}, "seebeck_coefficient_at_that_power_factor_microvolt_per_K": {"600 K": 100, "900 K": 100}}, "gap_of_these_bands_eV": 1.1}, "ground_state": {"method": "r²SCAN+rVV10", "program": "dft", "energy_above_hull_meV_per_atom": 6, "magnetic_order": "none"}, "notes_on_the_results": {"notes": ["The bands are r²SCAN's, corrected by a fit to HSE06's own levels at 35 k-points. Near the edges the fit misses a point that is left out of it by about 7 meV, on average.", "The bands have a gap of 1.10 eV, against a gap of 0.60 eV in r²SCAN with spin–orbit coupling.", "Within 0.3 eV of their top, the valence bands have maxima at Γ (one valley, shared by 2 bands).", "The undoped values hang on the gap, and the coefficient above all on the assumption that electrons and holes have the same relaxation time. At 600 and 900 K they hold only for a perfect crystal, since a real one's defects can outnumber so few carriers. At 600 K the coefficient can be tens of μV/K off, since the sums count no state over 18 kT from the Fermi level. At 300 K the gap is too wide for the sums to give them.", "The highest power factor is sought among the dopings of 10¹⁷ to 10²¹ per cm³ that give the coefficient the carriers' own sign, and leave the Fermi level within 0.5 eV of the gap. At 600 and 900 K it is still rising at one of those limits. At 600 and 900 K its coefficient is under 100 μV/K in size, so the carriers' own conduction of heat would leave a poor thermoelectric."]}, "run_times": {"this_property": ["r²SCAN single point, 2 runs (8 atoms): 9 s (75 k-points) and 16 s (200 k-points) on 4 vCPUs (AMD EPYC).", "r²SCAN single point with band energies, 2 runs (8 atoms, 5×5×5 k-mesh): 20 s (bands at 7 k-points) and 34 s (bands at 70 k-points) on 4 vCPUs.", "r²SCAN+SOC single point with band energies, 6 runs (8 atoms, 5×5×5 k-mesh): from 25 s (bands at 11 k-points) to 1.8 min (bands at 81 k-points) on 16 vCPUs (AMD EPYC), summing to 5.5 min.", "Gaussian-process model of a hybrid's correction to the bands, 3 runs: 1 s each on 4 vCPUs (AMD EPYC), summing to 3 s.", "HSE06+SOC single point with band energies, 2 runs (8 atoms, 16 k-points, light settings): 3.6 min (bands at 12 k-points) and 9.3 min (bands at 18 k-points) on 16 vCPUs (AMD EPYC).", "BoltzTraP2, band interpolation and Boltzmann transport (8 atoms, 12 bands, 182 irreducible k-points): 11 s on 4 vCPUs (AMD EPYC).", "BoltzTraP2, band interpolation and search for valleys (8 atoms, 12 bands, 182 irreducible k-points): 8 s on 4 vCPUs (AMD EPYC).", "Together these used 5.0 vCPU-hours."]}}